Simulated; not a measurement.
{"formula": "La6CoTe2", "space_group": "P-62m", "property": "electric field gradients and quadrupole couplings", "method": {"name": "r²SCAN+rVV10", "program": "dft", "known_error": "In our tests on 74 crystals, none a known magnet or with a U, 83 quadrupole couplings lay typically 10% from the measured ones, but small ones can be far off, and in four salts with nearly degenerate d orbitals Fe's Mössbauer splittings were mostly 1.6 to 3 times too large."}, "notes": ["The gradients are for atoms at rest. Vzz is the tensor's principal value of largest size. A coupling is the size of eQVzz/h, for the isotope's tabulated quadrupole moment Q (Stone, IAEA, INDC(NDS)-0833, 2021). A site's number counts its element's sites in the structure's order.", "Spin–orbit coupling is left out, which can move the gradients at and beside Te. In our tests it moved some heavy elements' by next to nothing, and Bi's in Bi₂Se₃ by over half."], "caution": "Some of these results are doubtful; see the notes after them.", "structure": {"cell": {"a": 8.778, "c": 4.016}, "sites": [["La", "3f", 0.4154, 0, 0], ["La", "3g", 0.7668, 0, 0.5], ["Co", "1a", 0, 0, 0], ["Te", "2d", "1/3", "2/3", 0.5]], "relaxed_in": "r²SCAN+rVV10", "starting_structure": "a calculated one from the Alexandria database"}, "values": {"sites": {"La1": {"Vzz_1e21_V_per_m2": 8.95, "asymmetry": 0.18, "isotope": "139La", "quadrupole_coupling_size_MHz": 44.6, "highest_NQR_line_MHz": 9.52}, "La2": {"Vzz_1e21_V_per_m2": -3.39, "asymmetry": 0.05, "isotope": "139La", "quadrupole_coupling_size_MHz": 16.9, "highest_NQR_line_MHz": 3.62}, "Co": {"Vzz_1e21_V_per_m2": 5.47, "asymmetry": 0.17, "Vzz_axis": "along c", "isotope": "59Co", "quadrupole_coupling_size_MHz": 55.6, "highest_NQR_line_MHz": 11.9}, "Te": {"Vzz_1e21_V_per_m2": -7.63, "asymmetry": 0.08}}}, "ground_state": {"method": "r²SCAN+rVV10", "program": "dft", "energy_above_hull_meV_per_atom": 37, "magnetic_order": "antiferromagnetic", "kind_of_order_is_decided_in_this_method": false}, "notes_on_the_results": {"notes": ["By Löwdin's projections, Co's d orbitals hold 7.94 electrons, and dxy + dx²−y² − (dxz + dyz)/2 − dz² is +0.04, with z along the axis of Vzz. These counts move charge from anions to cations, so they compare only between sites with like neighbours, and to about 0.03 electron. A positive imbalance makes Vzz more positive, but uneven p orbitals, which aren't counted, often outweigh it.", "At La1, La2 and Te, a coarser mesh of k-points may change the gradient by up to a quarter, or by 0.04 × 10²¹ V/m² where it is small.", "The gradients are those of the magnetic state, whose order, uneven filling of the orbitals or slight distortion can give a site a gradient or an asymmetry that the structure's symmetry forbids. Where it makes a site's atoms differ, the largest is given. Vzz runs from −3.39 to −2.58 at La2. An NQR line leaves out the hyperfine field of that order, which would split it.", "The remaining notes are on the crystal's structure and ground state.", "The magnetic order is undecided, since the lowest states are too close to rank with confidence. DFT often gives a metal weak moments that the real one lacks, so this one's may not be real.", "In its magnetic order, a distortion strains the crystal by up to 0.2% and shifts atoms by up to 0.03 Å, which is averaged out in the structure that is given."]}, "run_times": {"this_property": ["r²SCAN+rVV10 single point with electric field gradients, with its SCF unconverged (18 atoms, 330 k-points, spin-polarised): 17 min on 16 vCPUs (AMD EPYC).", "r²SCAN+rVV10 single point with electric field gradients (18 atoms, 330 k-points, spin-polarised): 20 min on 32 vCPUs (AMD EPYC).", "r²SCAN+rVV10 single point with electric field gradients (18 atoms, 180 k-points, spin-polarised): 41 min on 16 vCPUs (AMD EPYC).", "r²SCAN+rVV10 single point (18 atoms, 216 k-points, spin-polarised): 9.2 min on 16 vCPUs (AMD EPYC).", "Together these used 29 vCPU-hours."]}}